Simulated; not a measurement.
{"formula": "Sn2SeS3", "space_group": "Pm", "property": "dielectric response", "method": {"name": "r²SCAN perturbation theory for the field, and r²SCAN+rVV10 finite displacements for the vibrations, at 0 K", "program": "dft", "known_error": "In our tests against measurements, in r²SCAN, electronic permittivities of main-group and closed-shell compounds were typically 4% too high (65 crystals), and static ones under 20 were 4% off (85, mostly measured at room temperature)."}, "notes": ["In our tests on crystals that have gaps under 1.5 eV and no Pb or Bi, the electronic permittivity was up to 40% off.", "The indices and the reflectance, at normal incidence, hold well below the gap and above the vibrations, and the polarisability is by Clausius and Mossotti's relation. A single permittivity is a mean over directions, and the single index and the reflectance follow from the mean electronic permittivity. The principal indices are listed lowest first, and the birefringence is their spread.", "Tensors have x along a and y in the plane of a and b, and a Born tensor is that of the atom at its site's listed position, with a row for each direction of the field. An element's sites are numbered in the structure's order.", "The listed frequencies are harmonic, at Γ and transverse, with each degenerate set given once. Stability away from Γ wasn't calculated.", "The static permittivity is for a cell that keeps its shape, so it leaves out any part from a piezoelectric strain.", "The values leave out spin–orbit coupling.", "The remaining notes are on the crystal's structure and ground state.", "The gap in r²SCAN+rVV10 is typically 20 to 30% too narrow, by our tests."], "caution": "Some of these results are doubtful; see the notes after them.", "structure": {"cell": {"a": 6.049, "b": 3.703, "c": 6.408, "beta": 89.96}, "sites": [["Sn", "1a", 0, 0, 0], ["Sn", "1b", 0.003, 0.5, 0.4965], ["Se", "1a", 0.7362, 0, 0.664], ["S", "1a", 0.2435, 0, 0.3305], ["S", "1b", 0.2413, 0.5, 0.8322], ["S", "1b", 0.7616, 0.5, 0.1664]], "relaxed_in": "r²SCAN+rVV10", "starting_structure": "a calculated one from the Open Quantum Materials Database"}, "values": {"static_permittivity": 14.0, "electronic_permittivity": 7.27, "ionic_permittivity": 6.69, "refractive_index": 2.7, "principal_refractive_indices": [2.379, 2.835, 2.849], "birefringence": 0.47, "reflectance_below_the_gap": 0.211, "electronic_polarisability_Å3_per_formula_unit": 23.2, "static_permittivity_tensor": [[6.15, 0, 0], [0, 18.0, 0], [0, 0, 17.7]], "electronic_permittivity_tensor": [[5.66, 0, 0.01], [0, 8.12, 0], [0.01, 0, 8.04]], "born_charges_e": [{"site": "Sn1", "mean": 3.92, "tensor": [[1.78, 0, 0.08], [0, 4.95, 0], [0.05, 0, 5.02]]}, {"site": "Sn2", "mean": 3.85, "tensor": [[1.82, 0, -0.08], [0, 4.92, 0], [-0.05, 0, 4.82]]}, {"site": "Se", "mean": -1.76, "tensor": [[-0.7, 0, -0.04], [0, -2.4, 0], [0.03, 0, -2.18]]}, {"site": "S1", "mean": -1.94, "tensor": [[-0.94, 0, 0.04], [0, -2.39, 0], [0.02, 0, -2.5]]}, {"site": "S2", "mean": -2.02, "tensor": [[-1.03, 0, -0.04], [0, -2.58, 0], [-0.02, 0, -2.46]]}, {"site": "S3", "mean": -2.05, "tensor": [[-0.94, 0, 0.04], [0, -2.5, 0], [-0.03, 0, -2.7]]}], "infrared_active_frequencies_cm-1": [72, 92, 140, 158, 159, 192, 201, 201, 213, 236, 261, 274, 295, 310, 330], "permittivity_that_each_adds": [0.01, 0.03, 0.5, 0.82, 0.1, 0.55, 2.1, 1.96, 0.11, 0.12, 0.22, 0.01, 0.01, 0.0, 0.15], "other_optical_frequencies_cm-1": [], "highest_polar_longitudinal_frequency_cm-1": 343}, "ground_state": {"method": "r²SCAN+rVV10", "program": "dft", "energy_above_hull_meV_per_atom": 6, "magnetic_order": "none"}, "notes_on_the_results": {"notes": ["Light that passes straight through the layers has indices of 2.835 and 2.849, which differ by 0.015. The least direct gap is only 1.46 eV in r²SCAN+rVV10, whose gaps are usually too narrow, so the electronic permittivity and the figures that grow with it may be too large. In our tests r²SCAN's ε∞ was 7% above measurement in GaAs, but 29% in Cu₂O, whose band edge has d states.", "For a field straight across the layers the static permittivity is 6.15. Of the 6.69 that the ions add to the mean permittivity, 2.10 comes from the vibration at 201 cm⁻¹ (kinetic energy 78% S and 22% Sn), 1.96 from that at 201 cm⁻¹ (79% S and 21% Sn) and 0.82 from that at 158 cm⁻¹ (61% Se, 25% Sn and 14% S). The lowest vibration that adds 0.1 or more is at 140 cm⁻¹ (60% Se, 23% Sn and 17% S), and adds 0.50. The polar vibrations' mean frequency, weighted by what each adds and taken over inverse squares, is 189 cm⁻¹.", "The lowest optical vibration's kinetic energy is 80% Sn and 10% S, and the highest one's 66% S and 33% Sn."]}, "run_times": {"this_property": ["r²SCAN+rVV10 finite-difference Γ-point phonons with their ground state (6 atoms, 168 k-points): 97 s on 16 vCPUs (Intel Xeon).", "r²SCAN DFPT permittivity and Born charges with their ground state (6 atoms, 168 k-points, further k-points of its own for the field's response): 23 s on 16 vCPUs (Intel Xeon).", "Together these used 32 vCPU-minutes."]}}